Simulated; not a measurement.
{"formula": "C8H6Br2I3S6", "space_group": "Cmcm", "property": "Bader charges", "method": {"name": "r²SCAN+rVV10, with Bader's analysis of the density", "program": "our DFT code", "known_error": "In our tests on over 100 crystals, our DFT code's and VASP's mean charges of an element differed by 0.01 e in the median, and by about 0.3 e at most, in perchlorates, where our DFT code's match a calculation with all the electrons."}, "notes": ["Sites are numbered by element in the order of the structure's list, and are given only where an element's atoms differ by 0.05 e or more.", "A Bader charge is not an oxidation state: in a salt it's usually smaller, and in an alloy it also counts how the atoms share the space.", "Our own script averages the atoms' charges, and gives any maximum of the density on a bond between two like atoms of a non-metal or metalloid to those atoms.", "Electrons between the atoms, as in an electride, count as an atom's unless the density has a maximum there.", "The values leave out spin–orbit coupling.", "The remaining notes are on the crystal's structure and ground state.", "Without a U, r²SCAN+rVV10 can turn an insulating salt or complex with moments into a metal."], "caution": "The crystal's structure or ground state is in some doubt; see the notes after the results.", "values": {"mean_charges_e": {"C": -0.24, "H": 0.08, "S": 0.34, "I": -0.22, "Br": 0.05}, "charges_of_unlike_sites_e": {"C1": -0.32, "C2": -0.31, "C3": -0.33, "C4": -0.16, "C5": -0.18, "S1": 0.39, "S2": 0.25, "S3": 0.4, "I1": 0.02, "I2": -0.34}, "mean_basin_volumes_Å3": {"C": 10.1, "H": 6.7, "S": 24.0, "I": 47.2, "Br": 31.8}}, "structure": {"cell": {"a": 7.074, "b": 16.193, "c": 16.415}, "sites": [["C", "4c", 0, 0.1051, 0.25], ["C", "4c", 0, 0.1903, 0.25], ["C", "8f", 0, 0.0479, 0.708], ["C", "8f", 0, 0.1022, 0.5496], ["C", "8f", 0, 0.3429, 0.209], ["H", "8f", 0, 0.1581, 0.5126], ["H", "16h", 0.1281, 0.067, 0.5368], ["S", "8f", 0, 0.0477, 0.1615], ["S", "8f", 0, 0.1393, 0.653], ["S", "8f", 0, 0.2477, 0.1609], ["I", "4c", 0, 0.6502, 0.25], ["I", "8f", 0, 0.3538, 0.5718], ["Br", "8f", 0, 0.4376, 0.1442]], "relaxed_in": "r²SCAN+rVV10", "starting_structure": "a measured one from the Crystallography Open Database"}, "ground_state": {"method": "r²SCAN+rVV10", "program": "our DFT code", "energy_above_hull_meV_per_atom": 207, "magnetic_order": "ferromagnetic", "kind_of_order_is_decided_in_this_method": false}, "notes_on_the_results": {"notes": ["The remaining notes are on the crystal's structure and ground state.", "The magnetic order is undecided, since the lowest states are too close to rank with confidence. DFT often gives a metal weak moments that the real one lacks, so this one's may not be real.", "The ground state's Fermi level lies about 0.4 eV above a gap of about 0.6 eV, with 2 electrons between them for every 50 atoms, and about 0.4 eV below a gap of about 0.6 eV, with 2 holes between them for every 50 atoms."]}, "run_times": {"this_property": ["Our DFT code, r²SCAN+rVV10 single point with Bader charges (50 atoms, 108 k-points, spin-polarised): 3.7 min on 16 vCPUs (Intel Xeon)."]}}